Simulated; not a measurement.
{"formula": "Cu3In2(PO4)4", "space_group": "P2_1/c", "property": "electronic permittivity and Born charges", "method": {"name": "HSE06 perturbation theory, with the ions held, on the structure from r²SCAN, in its magnetic order", "program": "dft", "known_error": "In our tests of HSE06 on 15 magnetic insulators, beside four in which it gave no value or didn't finish, the electronic permittivity was typically 6% from the measured one, and no crystal's mean error was much over 10%, except in two compounds of Eu, whose values were 20 and 51% too high."}, "notes": ["The indices and the reflectance, at normal incidence, hold well below the gap and above the vibrations, and the polarisability is by Clausius and Mossotti's relation. A single permittivity is a mean over directions, and the single index and the reflectance follow from the mean electronic permittivity. The principal indices are listed lowest first, and the birefringence is their spread.", "Tensors have x along a and y in the plane of a and b, and a Born tensor is that of the atom at its site's listed position, with a row for each direction of the field. An element's sites are numbered in the structure's order.", "The structure's stability wasn't tested in HSE06.", "The remaining notes are on the crystal's structure and ground state.", "r²SCAN can choose the wrong magnetic order, or give one to a crystal that really has none."], "caution": "Some of these results are doubtful; see the notes after them.", "values": {"electronic_permittivity": 3.04, "refractive_index": 1.74, "principal_refractive_indices": [1.707, 1.763, 1.764], "birefringence": 0.057, "reflectance_below_the_gap": 0.074, "electronic_polarisability_Å3_per_formula_unit": 28.7, "electronic_permittivity_tensor": [[3.08, 0, -0.07], [0, 3.11, 0], [-0.07, 0, 2.94]], "born_charges_e": [{"site": "Cu1", "mean": 2.23, "tensor": [[2.08, 0.44, -0.21], [0.53, 2.24, 0.15], [-0.05, 0.17, 2.38]]}, {"site": "Cu2", "mean": 2.09, "tensor": [[2.3, 0.1, -0.31], [0.22, 2.24, 0.03], [-0.11, 0.04, 1.73]]}, {"site": "In", "mean": 3.6, "tensor": [[3.64, -0.02, 0.2], [0.06, 3.57, -0.11], [-0.26, 0.25, 3.61]]}, {"site": "P1", "mean": 3.7, "tensor": [[3.75, 0.04, 0.16], [-0.02, 3.91, -0.04], [0.18, 0.31, 3.44]]}, {"site": "P2", "mean": 3.57, "tensor": [[3.31, 0.27, 0.01], [0.74, 3.69, -0.27], [0.35, -0.08, 3.72]]}, {"site": "O1", "mean": -1.72, "tensor": [[-2.55, 0.65, -0.1], [0.68, -1.46, 0.09], [-0.12, 0.13, -1.15]]}, {"site": "O2", "mean": -1.84, "tensor": [[-1.47, 0.11, 0.29], [0.05, -2.8, -0.04], [0.33, 0.17, -1.23]]}, {"site": "O3", "mean": -1.7, "tensor": [[-1.33, -0.01, 0.07], [0.09, -1.44, -0.66], [0.17, -0.66, -2.32]]}, {"site": "O4", "mean": -1.85, "tensor": [[-2.11, 0.2, -0.21], [0.2, -1.22, 0.49], [-0.21, 0.53, -2.2]]}, {"site": "O5", "mean": -1.76, "tensor": [[-1.57, -0.3, -0.49], [-0.39, -1.34, -0.6], [-0.5, -0.55, -2.36]]}, {"site": "O6", "mean": -1.78, "tensor": [[-1.71, -0.3, 0.26], [-0.02, -2.55, 0.17], [0.21, 0.15, -1.08]]}, {"site": "O7", "mean": -1.71, "tensor": [[-1.04, -0.3, 0.2], [-0.34, -1.89, 0.79], [0.04, 0.56, -2.2]]}, {"site": "O8", "mean": -1.74, "tensor": [[-2.26, -0.07, 0.03], [-0.1, -1.84, -0.2], [-0.06, -0.19, -1.13]]}]}, "structure": {"cell": {"a": 8.94, "b": 8.829, "c": 7.882, "beta": 107.78}, "sites": [["Cu", "2a", 0, 0, 0], ["Cu", "4e", 0.4053, 0.1277, 0.388], ["In", "4e", 0.2444, 0.5005, 0.2464], ["P", "4e", 0.0866, 0.1883, 0.356], ["P", "4e", 0.4011, 0.6623, 0.6589], ["O", "4e", 0.061, 0.6396, 0.1035], ["O", "4e", 0.0872, 0.1354, 0.8428], ["O", "4e", 0.1109, 0.1262, 0.1867], ["O", "4e", 0.2375, 0.1335, 0.5071], ["O", "4e", 0.268, 0.6105, 0.5003], ["O", "4e", 0.4045, 0.6622, 0.19], ["O", "4e", 0.4053, 0.5843, 0.833], ["O", "4e", 0.4366, 0.1474, 0.8805]], "relaxed_in": "r²SCAN", "starting_structure": "a measured one from the Crystallography Open Database"}, "ground_state": {"method": "r²SCAN", "program": "dft", "energy_above_hull_meV_per_atom": 2, "magnetic_order": "antiferromagnetic"}, "notes_on_the_results": {"notes": ["Where the gap without exact exchange is narrow or closed, as it is here, HSE06's electronic permittivity can be far off.", "The remaining notes are on the crystal's structure and ground state.", "Without a U, the gap in r²SCAN of a compound with moments on an open d shell can be several times too narrow."]}, "run_times": {"this_property": ["HSE06 single point (50 atoms, 16 k-points, spin-polarised): 3.8 min on 16 vCPUs (Intel Xeon).", "HSE06 DFPT permittivity and Born charges with their ground state (50 atoms, 16 k-points, further k-points of its own for the field's response, spin-polarised): 48 min on 32 vCPUs (Intel Xeon).", "Together these used 26 vCPU-hours."]}}